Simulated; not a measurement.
{"formula": "PaPuO4", "space_group": "I4_1/amd", "property": "band gap", "method": {"name": "HSE06, without phonons or spin–orbit coupling", "program": "dft", "known_error": "In our tests on four magnetic dioxides of actinides, HSE06 missed the measured gap by 0.3 eV on average."}, "notes": ["The least direct gap is taken within one spin.", "HSE06 with spin–orbit coupling isn't set up here for magnets.", "Spin–orbit coupling, which is left out, splits a partly filled f shell, and may change this gap markedly.", "Coordinates of k are in the reciprocal axes of the conventional cell.", "The remaining notes are on the crystal's structure and ground state.", "Few compounds of Pa have been made, so a missing competing phase is likelier than usual.", "A partly filled 5f shell has several states in r²SCAN, and a calculation can end in one that is up to 0.1 eV per atom above the lowest, with another gap and another ranking of the magnetic orders.", "r²SCAN puts the filled 5f levels of plutonium too high and the empty ones too low, so the real gap may be much wider than r²SCAN's, as it was by 1.5 to 2 eV in our tests of three dioxides.", "The ground state's two gaps alone don't show whether spin–orbit coupling has inverted the bands.", "r²SCAN can choose the wrong magnetic order, or give one to a crystal that really has none."], "caution": "The crystal's structure or ground state is in some doubt; see the notes after the results.", "values": {"band_gap_eV": 1.56, "gap_type": "indirect", "valence_top_at": "zone-boundary point k = (0.5, 0.5, 0)", "conduction_bottom_at": "zone-boundary point k = (0.5, 0, 0.5)", "least_direct_gap_eV": 1.64, "least_direct_gap_at": "zone-boundary point k = (0.5, 0, 0.5)", "band_gap_with_spin_orbit_eV": null}, "structure": {"origin_choice": 2, "cell": {"a": 5.456, "c": 10.846}, "sites": [["Pa", "4a", 0, 0.75, 0.125], ["Pu", "4b", 0, 0.25, 0.375], ["O", "16f", 0.2352, 0, 0]], "relaxed_in": "r²SCAN", "starting_structure": "a calculated one from the Materials Project"}, "ground_state": {"method": "r²SCAN", "program": "dft", "energy_above_hull_meV_per_atom": 0, "band_gap_eV": 0.26, "band_gap_with_spin_orbit_eV": 0.21, "magnetic_order": "ferromagnetic", "kind_of_order_is_decided_in_this_method": false}, "notes_on_the_results": {"notes": ["Both edges belong to the majority spin.", "The remaining notes are on the crystal's structure and ground state.", "The ground state's moments on plutonium are the spins alone, without the orbital moments that spin–orbit coupling brings. The real moments on plutonium, and their order, may be quite different, or they may vanish.", "The magnetic order is undecided, since an order that lay near or below parallel spins in rougher runs has no final run on this structure.", "A distortion to a lower symmetry strains the crystal by up to 0.2% and shifts atoms by up to 0.02 Å, which is averaged out in the structure that is given."]}, "run_times": {"this_property": ["HSE06 single point with band energies, 2 runs (12 atoms, 48 k-points, bands at 6 k-points, spin-polarised): 8.2 to 8.9 min each on 16 vCPUs (Intel Xeon).", "PBEsol+U single point, 3 runs (12 atoms, 16 k-points, spin-polarised): 20 s to 2.5 min each on 4 vCPUs (Intel Xeon), summing to 4.2 min.", "PBEsol+U search for the lowest filling of the orbitals (12 atoms, 16 k-points, spin-polarised, light settings): 3.5 min on 4 vCPUs (Intel Xeon).", "Together these used 5.1 vCPU-hours."]}}